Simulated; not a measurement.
{"material": "amorphous Nb₀.₈Sr₀.₂O₁.₆N₀.₄ on GaN", "family": "amorphous insulators on GaN and silicon carbide", "design": {"channel": "GaN", "host": "Nb", "guest": "Sr", "share": 0.2, "nitrogen": 0.2}, "what": "one cell of amorphous Nb₀.₈Sr₀.₂O₁.₆N₀.₄", "formula": "Nb28Sr7N14O56", "method": "Quenched from the melt with the learned potential PET-MAD, which also gave the vibrations, and relaxed with its cell in r²SCAN (our DFT code). The gap with vibrations is from one snapshot, so its difference from the gap at rest is noisy. A gap is at Γ. It passes over one filled level for every 20 anions, and up to as many empty ones that are spread over fewer than ten atoms. The optical permittivity is from r²SCAN in VASP.", "check_against_measurements": {"summary": "Barriers for holes were compared with 18 photoemission values from three groups, mostly of simple oxides on GaN. A change of insulator within one group's values was 0.63 eV off, against 1.03 eV for predicting no change, but among the metal oxides alone it was hardly better than predicting no change. Barriers for electrons failed the same check (1.6 eV off, no better than no change), and oxynitrides, the interface's own dipole and the other properties are unchecked.", "properties": {"barrier for holes": {"bar": "missed, with an error in a change of 0.63 eV, where 0.5 was allowed and predicting no change gives 1.03", "least_change_taken_as_resolved": "0.65 eV"}}, "failed": {"barrier for electrons": "an error in a change of 1.63 eV, against a bar of 0.50 and 1.60 for predicting no change"}}, "known_limit": "Against 12 measured cases on GaN and SiC, ten of this method's conduction edges were within about 0.8 eV, as often high as low. MgO's was about 3 eV too low, and that of an oxide of Al and Ti 1.5 eV too high. So a change in the barrier for electrons between insulators was no better than predicting none.", "caveats": ["By our own rule, a cell is partly crystallised if its cations' strongest Bragg peak is over half a perfect crystal's. Glassy ones have 0.15 to 0.4 of it, and some lie between.", "The hybrid's gaps of these glasses can miss those of real films by about 2 eV either way. Silica's is 9.9 eV against a measured 8.9 (Afanas'ev and Stesmans, 2000), and MgO's barriers on GaN are 2.3 eV for holes and 0.1 for electrons, against a measured 1.2 and 2.8 (Supardan and colleagues, 2019)."], "quench_ps": 14.1, "partly_crystallised": false, "gap_ev": {"r2scan": 2.696, "hse06": 3.51, "dielectric_dependent_pbe0": 4.147, "dielectric_dependent_pbe0_with_vibrations": 4.213}, "cations": {"Nb": {"anions_around": 5.571, "median_bond_angstrom": 1.992}, "Sr": {"anions_around": 6.571, "median_bond_angstrom": 2.599}}, "largest_force_left_ev_angstrom": 0.053, "structure_from_learned_potential": {"lattice_angstrom": [[12.068, 0.0, 0.0], [0.0, 12.068, 0.0], [0.0, 0.0, 12.068]], "sites_fractional": [["O", 0.4701, 0.2437, 0.4666], ["O", 0.0938, 0.6375, 0.8132], ["O", 0.1466, 0.5319, 0.9931], ["O", 0.54, 0.7409, 0.5927], ["N", 0.6945, 0.87, 0.3029], ["O", 0.1329, 0.9787, 0.5326], ["O", 0.6046, 0.1707, 0.0271], ["Sr", 0.711, 0.3599, 0.5653], ["Nb", 0.7048, 0.7148, 0.9445], ["O", 0.3827, 0.5674, 0.0893], ["Nb", 0.4607, 0.1024, 0.3706], ["O", 0.2137, 0.2067, 0.5868], ["N", 0.5776, 0.4357, 0.8583], ["Sr", 0.4104, 0.8971, 0.9605], ["Sr", 0.9867, 0.8283, 0.491], ["O", 0.8888, 0.3715, 0.4866], ["Nb", 0.7925, 0.6357, 0.6465], ["O", 0.3255, 0.0526, 0.4334], ["O", 0.6368, 0.3762, 0.3717], ["O", 0.3402, 0.7961, 0.4359], ["Nb", 0.5412, 0.4651, 0.0266], ["Nb", 0.4681, 0.1955, 0.0753], ["Nb", 0.5238, 0.5983, 0.5263], ["O", 0.3134, 0.6166, 0.297], ["N", 0.6859, 0.4171, 0.0569], ["N", 0.9853, 0.7094, 0.067], ["Nb", 0.9092, 0.853, 0.012], ["O", 0.0409, 0.3795, 0.3606], ["O", 0.8431, 0.7714, 0.6158], ["N", 0.5289, 0.4648, 0.2047], ["Nb", 0.4536, 0.6297, 0.2259], ["O", 0.3796, 0.0844, 0.0277], ["O", 0.1533, 0.2825, 0.8236], ["O", 0.2349, 0.4016, 0.1829], ["Sr", 0.2642, 0.8971, 0.2771], ["N", 0.2644, 0.4846, 0.737], ["Nb", 0.4549, 0.4552, 0.7491], ["N", 0.7586, 0.5719, 0.2614], ["O", 0.2185, 0.2469, 0.3621], ["Nb", 0.7619, 0.7326, 0.2388], ["N", 0.5318, 0.4621, 0.616], ["O", 0.8046, 0.4796, 0.7303], ["O", 0.5898, 0.62, 0.0036], ["Sr", 0.3229, 0.9213, 0.5954], ["Nb", 0.4771, 0.2069, 0.629], ["Nb", 0.0456, 0.7135, 0.2133], ["Nb", 0.4868, 0.357, 0.3265], ["O", 0.1301, 0.0484, 0.3089], ["O", 0.414, 0.8542, 0.7593], ["O", 0.9457, 0.5839, 0.5654], ["Sr", 0.7978, 0.1911, 0.0762], ["O", 0.8959, 0.9721, 0.355], ["Nb", 0.7444, 0.4442, 0.8772], ["Nb", 0.2552, 0.6372, 0.7507], ["O", 0.5955, 0.7098, 0.2105], ["O", 0.0753, 0.8727, 0.2065], ["O", 0.5222, 0.6006, 0.3739], ["O", 0.844, 0.3351, 0.9098], ["N", 0.4249, 0.6248, 0.7746], ["O", 0.6867, 0.6761, 0.763], ["O", 0.9131, 0.7377, 0.301], ["O", 0.0744, 0.3946, 0.6426], ["Nb", 0.5199, 0.7475, 0.7524], ["Nb", 0.704, 0.4393, 0.2258], ["O", 0.9572, 0.1687, 0.2353], ["O", 0.0188, 0.177, 0.4554], ["O", 0.5803, 0.9217, 0.0755], ["O", 0.1966, 0.7134, 0.108], ["O", 0.7013, 0.5893, 0.5348], ["O", 0.1635, 0.5109, 0.4566], ["Nb", 0.0193, 0.4598, 0.516], ["Sr", 0.0234, 0.4389, 0.8468], ["N", 0.9115, 0.9878, 0.0931], ["O", 0.0528, 0.8524, 0.9246], ["O", 0.3695, 0.5881, 0.5297], ["O", 0.13, 0.7356, 0.3767], ["O", 0.4486, 0.9865, 0.2561], ["O", 0.4348, 0.0697, 0.6584], ["Nb", 0.5544, 0.8751, 0.2095], ["O", 0.1022, 0.565, 0.2286], ["N", 0.774, 0.7649, 0.0851], ["Nb", 0.2242, 0.3186, 0.7013], ["O", 0.2639, 0.7328, 0.8937], ["Nb", 0.158, 0.112, 0.4614], ["O", 0.7997, 0.5816, 0.9287], ["O", 0.8221, 0.3315, 0.2459], ["O", 0.815, 0.833, 0.8917], ["O", 0.2149, 0.7128, 0.6148], ["O", 0.5814, 0.8042, 0.8902], ["Nb", 0.116, 0.714, 0.9512], ["Nb", 0.7258, 0.031, 0.3558], ["Nb", 0.2548, 0.6742, 0.4535], ["Nb", 0.9104, 0.2597, 0.3633], ["O", 0.6983, 0.0927, 0.2272], ["Nb", 0.2021, 0.3909, 0.3353], ["O", 0.4351, 0.3402, 0.0188], ["O", 0.6182, 0.2224, 0.6703], ["N", 0.5883, 0.0454, 0.4351], ["O", 0.3556, 0.4177, 0.3821], ["O", 0.7981, 0.1712, 0.422], ["Nb", 0.2241, 0.5501, 0.1207], ["O", 0.4143, 0.7832, 0.1824], ["Nb", 0.9881, 0.0109, 0.2376], ["N", 0.4703, 0.221, 0.2455], ["N", 0.3864, 0.3031, 0.7262]]}, "structure_after_r2scan": {"lattice_angstrom": [[12.31, 0.062, -0.051], [0.062, 12.013, 0.12], [-0.051, 0.12, 11.349]], "sites_fractional": [["O", 0.4663, 0.2212, 0.468], ["O", 0.0883, 0.6267, 0.7935], ["O", 0.172, 0.5287, 0.9854], ["O", 0.5375, 0.7386, 0.629], ["N", 0.7007, 0.86, 0.3184], ["O", 0.1308, 0.9699, 0.54], ["O", 0.5948, 0.195, 0.0103], ["Sr", 0.7031, 0.3522, 0.5906], ["Nb", 0.7494, 0.7466, 0.9297], ["O", 0.4011, 0.593, 0.0853], ["Nb", 0.4366, 0.0959, 0.3439], ["O", 0.2051, 0.191, 0.5973], ["N", 0.5956, 0.4435, 0.8548], ["Sr", 0.523, 0.0164, 0.8925], ["Sr", 0.9928, 0.8118, 0.5006], ["O", 0.8802, 0.3626, 0.5009], ["Nb", 0.7863, 0.6301, 0.632], ["O", 0.3148, 0.0507, 0.4374], ["O", 0.6234, 0.3665, 0.3873], ["O", 0.3245, 0.8016, 0.4359], ["Nb", 0.5443, 0.5064, 0.0163], ["Nb", 0.461, 0.2394, 0.055], ["Nb", 0.5057, 0.5855, 0.5792], ["O", 0.3113, 0.6099, 0.2952], ["N", 0.6832, 0.456, 0.0673], ["N", 0.9973, 0.6811, 0.0424], ["Nb", 0.9459, 0.8672, 0.0178], ["O", 0.0321, 0.3748, 0.3651], ["O", 0.8193, 0.7675, 0.5814], ["N", 0.5188, 0.4687, 0.2116], ["Nb", 0.4677, 0.6348, 0.2503], ["O", 0.3834, 0.133, 0.9934], ["O", 0.1467, 0.2691, 0.8503], ["O", 0.2612, 0.4049, 0.1816], ["Sr", 0.245, 0.8841, 0.2348], ["N", 0.2613, 0.4604, 0.7448], ["Nb", 0.4476, 0.4281, 0.7771], ["N", 0.7422, 0.5757, 0.2945], ["O", 0.2028, 0.246, 0.3553], ["Nb", 0.7626, 0.7342, 0.2438], ["N", 0.506, 0.4287, 0.6228], ["O", 0.8194, 0.4825, 0.7307], ["O", 0.5823, 0.6535, 0.9554], ["Sr", 0.3176, 0.9067, 0.6169], ["Nb", 0.4691, 0.1927, 0.6389], ["Nb", 0.0425, 0.6868, 0.2], ["Nb", 0.475, 0.3584, 0.3364], ["O", 0.1235, 0.0358, 0.2953], ["O", 0.4266, 0.8453, 0.8062], ["O", 0.9375, 0.5843, 0.5567], ["Sr", 0.8031, 0.207, 0.0685], ["O", 0.8947, 0.9651, 0.3504], ["Nb", 0.753, 0.4661, 0.8869], ["Nb", 0.2643, 0.6142, 0.7236], ["O", 0.5977, 0.718, 0.2003], ["O", 0.0361, 0.8622, 0.1742], ["O", 0.5024, 0.6046, 0.4082], ["O", 0.8455, 0.3492, 0.9227], ["N", 0.4356, 0.5967, 0.7656], ["O", 0.7043, 0.6686, 0.767], ["O", 0.9144, 0.7119, 0.2942], ["O", 0.0702, 0.3842, 0.6514], ["Nb", 0.5287, 0.7393, 0.7972], ["Nb", 0.6952, 0.4446, 0.2453], ["O", 0.9506, 0.1761, 0.232], ["O", 0.0135, 0.1644, 0.4575], ["O", 0.5781, 0.9347, 0.0914], ["O", 0.1967, 0.713, 0.1096], ["O", 0.6714, 0.5676, 0.5514], ["O", 0.1535, 0.5093, 0.4606], ["Nb", 0.0125, 0.4546, 0.5201], ["Sr", 0.0252, 0.4372, 0.8606], ["N", 0.9266, 0.0144, 0.0631], ["O", 0.0789, 0.8544, 0.921], ["O", 0.3469, 0.5985, 0.5612], ["O", 0.1267, 0.7407, 0.3561], ["O", 0.4084, 0.998, 0.2218], ["O", 0.4399, 0.0497, 0.6785], ["Nb", 0.5456, 0.8876, 0.232], ["O", 0.1115, 0.5444, 0.224], ["N", 0.7982, 0.7905, 0.0852], ["Nb", 0.22, 0.3002, 0.7219], ["O", 0.2691, 0.7033, 0.8639], ["Nb", 0.157, 0.1028, 0.4657], ["O", 0.8156, 0.5969, 0.9445], ["O", 0.8121, 0.3341, 0.2556], ["O", 0.863, 0.8299, 0.871], ["O", 0.1857, 0.7126, 0.6022], ["O", 0.6343, 0.8443, 0.8679], ["Nb", 0.1229, 0.7027, 0.9294], ["Nb", 0.7303, 0.0235, 0.3519], ["Nb", 0.2456, 0.6776, 0.4435], ["Nb", 0.9032, 0.254, 0.3768], ["O", 0.7309, 0.0781, 0.2096], ["Nb", 0.1955, 0.394, 0.3341], ["O", 0.4321, 0.3862, 0.9774], ["O", 0.6059, 0.2037, 0.6926], ["N", 0.5685, 0.0169, 0.3725], ["O", 0.3435, 0.4065, 0.4039], ["O", 0.7893, 0.1585, 0.4332], ["Nb", 0.2506, 0.5552, 0.1175], ["O", 0.4188, 0.7876, 0.2279], ["Nb", 0.9829, 0.0194, 0.229], ["N", 0.4542, 0.2325, 0.2347], ["N", 0.3776, 0.2731, 0.7509]]}, "run_times": ["r²SCAN and HSE06 on the channel's crystal in our DFT code (4 atoms): 11 s on 16 vCPUs (Intel Xeon).", "melt, quench and vibrations of the glass with PET-MAD, 6 runs (105 atoms): 2,121 to 2,283 s each on 4 vCPUs (AMD EPYC).", "r²SCAN relaxation of the glass in our DFT code, 6 runs (105 atoms): 254 to 890 s each on 16 vCPUs (AMD EPYC).", "levels of the glass in our DFT code, once with HSE06 and twice with dielectric-dependent PBE0, 6 runs (105 atoms): 265 to 1,353 s each on 16 vCPUs (AMD EPYC, Intel Xeon).", "melt and quench of the insulator on the channel with PET-MAD, 10 runs (281 atoms): 829 to 3,522 s each on 16 vCPUs (AMD EPYC, Intel Xeon).", "r²SCAN relaxation of the stack in our DFT code, 10 runs (371 atoms): 486 to 1,485 s each on 16 vCPUs (AMD EPYC, Intel Xeon)."]}